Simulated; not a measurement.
{"formula": "Ca2Sn2S5", "space_group": "Cmc2_1", "property": "spin–orbit splittings at the band edges", "method": {"name": "r²SCAN with spin–orbit coupling", "program": "dft", "known_error": "In our tests on 11 semiconductors with no atom heavier than tellurium, r²SCAN's split-off energies were typically 5% under the measured ones (in Carrier and Wei, arXiv:cond-mat/0403409), while its gaps are usually too narrow, and its spin splittings have had only one test against measurement (Sakano et al., arXiv:1205.3005)."}, "notes": ["The bands, and so the gap, were made self-consistent with spin–orbit coupling, with no atom moved.", "Coordinates of k are in the reciprocal axes of the conventional cell.", "The remaining notes are on the crystal's structure and ground state.", "The gap in r²SCAN+rVV10 is typically 20 to 30% too narrow, by our tests."], "structure": {"cell": {"a": 3.849, "b": 19.276, "c": 12.199}, "sites": [["Ca", "4a", 0, 0.1315, 0], ["Ca", "4a", 0, 0.1472, 0.3305], ["Sn", "4a", 0, 0.2021, 0.6144], ["Sn", "4a", 0, 0.4741, 0.2545], ["S", "4a", 0, 0.0064, 0.6316], ["S", "4a", 0, 0.2749, 0.9646], ["S", "4a", 0, 0.3326, 0.6599], ["S", "4a", 0, 0.3604, 0.3294], ["S", "4a", 0, 0.4493, 0.9035]], "relaxed_in": "r²SCAN+rVV10", "starting_structure": "a calculated one from the Open Quantum Materials Database"}, "values": {"r²SCAN_gap_without_the_coupling_eV": 1.37, "r²SCAN_gap_with_the_coupling_eV": 1.36, "valence_top_at": "near k = (0.13, 0.99, 0.28)", "conduction_bottom_at": "near k = (0, 0.17, 0)", "valence_spin_splitting_meV": 4, "conduction_spin_splitting_meV": 7, "conduction_spin_splitting_coefficient_α_eV_Å": 0.07}, "ground_state": {"method": "r²SCAN+rVV10", "program": "dft", "energy_above_hull_meV_per_atom": 108, "magnetic_order": "none"}, "notes_on_the_results": {"notes": ["Without the coupling, neither edge is a threefold level that lies clear of the other bands, so no split-off energy is given.", "Spins at the valence edge: the band's two branches lie 3.8 meV apart. The edge is a valley away from the k-points at which time reversal makes them meet, so it has no linear coefficient.", "Spins at the conduction edge: the band's two branches lie 6.9 meV apart. The edge lies 0.054 Å⁻¹ from Γ, where time reversal makes them meet, and under 1 meV lower than the band there. Near Γ they part by 2αk, with a linear coefficient α of 0.07 eV Å across [0 0 1] and next to nothing along it. The spins circle round the point at right angles to k, in Rashba's pattern. Their component along any one axis makes up at most 52% of their squared length, with each direction of k weighted by its splitting squared. Rashba's pattern makes up 100% of the spins' squared length, with the same weights."]}, "run_times": {"this_property": ["r²SCAN single point, 2 runs (18 atoms): 13 s (20 k-points) and 28 s (80 k-points) on 4 vCPUs (AMD EPYC).", "r²SCAN single point with band energies, 2 runs (18 atoms, 20 k-points): 17 s (bands at 38 k-points) and 19 s (bands at 49 k-points) on 16 vCPUs (AMD EPYC).", "r²SCAN single point with band energies (18 atoms, 20 k-points, bands at 17 k-points): 28 s on 4 vCPUs (AMD EPYC).", "r²SCAN+SOC single point with band energies (18 atoms, 20 k-points, with a search for the band edges over many further k-points): 2.8 min on 16 vCPUs (Intel Xeon).", "Together these used 59 vCPU-minutes."]}}